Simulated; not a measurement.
{"formula": "SrCaSi", "space_group": "Pnma", "property": "effective masses", "method": {"name": "r²SCAN without spin–orbit coupling or phonons, as the bare bands' conductivity masses, averaged over each edge's carriers at 300 K", "program": "The DFT code and BoltzTraP2 26.3.1", "known_error": "In our tests against HSE06 with spin–orbit coupling, r²SCAN's mean masses were 8% off for the electrons of 12 semiconductors and 13% off for the holes of nine, which were mostly too light."}, "notes": ["A carrier's mass is the harmonic mean over directions.", "The distance to the next band is the least at one k-point, among the states within 0.1 eV of the edge.", "Coordinates of k are in the reciprocal axes of the conventional cell."], "values": {"electron_mass_mₑ": 0.28, "electron_masses_by_direction_mₑ": {"along b": 0.13, "along c": 0.59, "along a": 0.79}, "electron_density_of_states_mass_mₑ": 0.39, "effective_density_of_conduction_states_at_300_K_per_cm3": 6e+18, "conduction_bottom_at": "Γ", "distance_to_the_next_conduction_band_eV": 0.67, "hole_mass_mₑ": 0.8, "hole_masses_by_direction_mₑ": {"along a": 0.47, "along b": 0.71, "along c": 4.8}, "hole_density_of_states_mass_mₑ": 2.0, "effective_density_of_valence_states_at_300_K_per_cm3": 7.3e+19, "valence_top_at": "near k = (0, 0.04, 0)", "distance_to_the_next_valence_band_eV": 0.0}, "structure": {"cell": {"a": 8.096, "b": 4.934, "c": 9.1}, "sites": [["Sr", "4c", 0.0216, 0.25, 0.1793], ["Ca", "4c", 0.1475, 0.25, 0.5744], ["Si", "4c", 0.2681, 0.25, 0.8949]], "relaxed_in": "r²SCAN", "starting_structure": "a measured one from the Crystallography Open Database"}, "ground_state": {"method": "r²SCAN", "program": "dft", "energy_above_hull_meV_per_atom": 0, "magnetic_order": "none"}, "notes_on_the_results": {"notes": ["The remaining notes are on the crystal's structure and ground state.", "At its size, the gap in r²SCAN is typically 20 to 40% too narrow, by our tests, and can be under half the real one."]}, "run_times": {"this_property": ["r²SCAN single point with band energies (12 atoms, 60 k-points, bands at 36 k-points): 22 s on 4 vCPUs (Intel Xeon).", "r²SCAN single point with band energies, 5 runs (12 atoms, 60 k-points): from 17 s (bands at 250 k-points) to 25 s (bands at 166 k-points) on 16 vCPUs, summing to 1.7 min.", "BoltzTraP2, band interpolation and Boltzmann transport (12 atoms, 9 bands, 668 irreducible k-points): 15 s on 4 vCPUs (Intel Xeon).", "Together these used 29 vCPU-minutes."]}}